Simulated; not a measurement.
{"formula": "Rb3CeSc2S6", "space_group": "C2/m", "property": "effective masses", "method": {"name": "r²SCAN+rVV10 without spin–orbit coupling or phonons, as the bare bands' conductivity masses, averaged over each edge's carriers at 300 K", "program": "The DFT code and BoltzTraP2 26.3.1", "known_error": "We have no test on magnets or on bands as narrow as its holes', whose masses depend strongly on the functional, and whose real carriers often hop as small polarons."}, "notes": ["A carrier's mass is the harmonic mean over directions.", "The distance to the next band is the least at one k-point, among the states within 0.1 eV of the edge.", "A density-of-states mass is that of one band with both spins which would hold as many carriers.", "The moments are held in their order, which a real crystal may have lost at 300 K. Another order, even of nearly the same energy, can halve or double a heavy mass.", "Values are capped at 50 mₑ. A heavier mass is only rough, and the interpolation's noise can make it far too light.", "Coordinates of k are in the reciprocal axes of the conventional cell.", "The remaining notes are on the crystal's structure and ground state.", "r²SCAN leaves the 4f electron of trivalent Ce at the Fermi level, which can make an insulator a metal. A partly filled 4f shell has several states in r²SCAN, and a calculation can end in one that is up to 0.1 eV per atom above the lowest.", "Beside the open 4f shell of trivalent Ce, Eu or Yb, the gap in r²SCAN+rVV10 usually opens at the 4f levels, and was 4 to 8 times too narrow in our tests on five oxides.", "r²SCAN+rVV10 can choose the wrong magnetic order, or give one to a crystal that really has none."], "caution": "Some of these results are doubtful; see the notes after them.", "values": {"electron_mass_mₑ": 0.82, "electron_masses_by_direction_mₑ": {"along b": 0.74, "at 12° from the normal to the bc plane": 0.78, "at 12° from c": 0.96}, "electron_density_of_states_mass_mₑ": 1.0, "effective_density_of_conduction_states_at_300_K_per_cm3": 2.7e+19, "conduction_bottom_at": "zone-boundary point k = (0, 1, 0)", "distance_to_the_next_conduction_band_of_its_spin_eV": 0.22, "distance_to_the_conduction_bottom_of_the_other_spin_eV": 0.05, "hole_mass_mₑ": "over 50", "hole_masses_by_direction_mₑ": {"at 11° from [10−1]": "over 50", "along b": "over 50", "at 3° from [101]": "over 50"}, "hole_density_of_states_mass_mₑ": 21, "effective_density_of_valence_states_at_300_K_per_cm3": 2.4e+21, "valence_top_at": "Γ", "distance_to_the_next_valence_band_of_its_spin_eV": 1.97, "distance_to_the_valence_top_of_the_other_spin_eV": 1.94}, "structure": {"cell": {"a": 6.879, "b": 11.914, "c": 7.916, "beta": 106.89}, "sites": [["Rb", "2a", 0, 0, 0], ["Rb", "4g", 0, 0.3378, 0], ["Ce", "2d", 0, 0.5, 0.5], ["Sc", "4h", 0, 0.167, 0.5], ["S", "4i", 0.207, 0, 0.6875], ["S", "8j", 0.241, 0.3222, 0.6892]], "relaxed_in": "r²SCAN+rVV10", "starting_structure": "a calculated one from the Alexandria database"}, "ground_state": {"method": "r²SCAN+rVV10", "program": "dft", "energy_above_hull_meV_per_atom": 22, "magnetic_order": "ferromagnetic", "kind_of_order_is_decided_in_this_method": false}, "notes_on_the_results": {"notes": ["The valence band comes within 0.02 eV of its top at the zone-boundary point k = (0, 1, 0) too.", "Holes, whose edge lies at Γ: 430 mₑ at 11° from [10−1], 490 along b and 670 at 3° from [101], with a harmonic mean of 510. Their band comes within 0.02 eV of that edge at the zone-boundary point k = (0, 1, 0), where the gap counts as direct. Their density-of-states mass, that of one band with both spins which would hold as many carriers as all their valleys do, is 20.8 mₑ. At the edge's own wavevector, the next band of its spin lies 1.97 eV lower. Among the states within 0.1 eV of the edge, that vertical distance is no smaller. The other spin's edge lies about 1.94 eV lower.", "The gap of these bands, 0.42 eV, is well under HSE06's, 2.66, so their edges may be other states than the real ones, or have other shapes.", "The conduction band may be cerium's 4f, which r²SCAN misplaces.", "The remaining notes are on the crystal's structure and ground state.", "The magnetic order is undecided, since the lowest states are too close to rank with confidence."]}, "run_times": {"this_property": ["r²SCAN+rVV10 single point with band energies, 5 runs (12 atoms, 192 k-points, spin-polarised): from 62 s (bands at 55 k-points) to 2.7 min (bands at 320 k-points) on 16 vCPUs (Intel Xeon), summing to 8.5 min.", "BoltzTraP2, band interpolation and Boltzmann transport (12 atoms, 7 bands, 551 irreducible k-points): 5 s on 4 vCPUs (Intel Xeon).", "Together these used 2.3 vCPU-hours."]}}